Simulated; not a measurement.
{"material": "amorphous Mg₀.₉Ge₀.₁O₁.₁ on 4H-SiC", "family": "amorphous insulators on GaN and silicon carbide", "design": {"channel": "4H-SiC", "host": "Mg", "guest": "Ge", "share": 0.1, "nitrogen": 0}, "what": "one cell of amorphous Mg₀.₉Ge₀.₁O₁.₁", "formula": "Mg55Ge6O67", "method": "Quenched from the melt with the learned potential PET-MAD, which also gave the vibrations, and relaxed with its cell in r²SCAN (our DFT code). The gap with vibrations is from one snapshot, so its difference from the gap at rest is noisy. A gap is at Γ. It passes over one filled level for every 20 anions, and up to as many empty ones that are spread over fewer than ten atoms. The optical permittivity is from r²SCAN in VASP.", "check_against_measurements": {"summary": "Barriers for holes were compared with 18 photoemission values from three groups, mostly of simple oxides on GaN. A change of insulator within one group's values was 0.63 eV off, against 1.03 eV for predicting no change, but among the metal oxides alone it was hardly better than predicting no change. Barriers for electrons failed the same check (1.6 eV off, no better than no change), and oxynitrides, the interface's own dipole and the other properties are unchecked.", "properties": {"barrier for holes": {"bar": "missed, with an error in a change of 0.63 eV, where 0.5 was allowed and predicting no change gives 1.03", "least_change_taken_as_resolved": "0.65 eV"}}, "failed": {"barrier for electrons": "an error in a change of 1.63 eV, against a bar of 0.50 and 1.60 for predicting no change"}}, "known_limit": "Against 12 measured cases on GaN and SiC, ten of this method's conduction edges were within about 0.8 eV, as often high as low. MgO's was about 3 eV too low, and that of an oxide of Al and Ti 1.5 eV too high. So a change in the barrier for electrons between insulators was no better than predicting none.", "caveats": ["By our own rule, a cell is partly crystallised if its cations' strongest Bragg peak is over half a perfect crystal's. Glassy ones have 0.15 to 0.4 of it, and some lie between.", "The hybrid's gaps of these glasses can miss those of real films by about 2 eV either way. Silica's is 9.9 eV against a measured 8.9 (Afanas'ev and Stesmans, 2000), and MgO's barriers on GaN are 2.3 eV for holes and 0.1 for electrons, against a measured 1.2 and 2.8 (Supardan and colleagues, 2019)."], "quench_ps": 14.4, "partly_crystallised": false, "density_g_cm3": 3.161, "optical_permittivity_zz": 2.896, "gap_ev": {"r2scan": 3.215, "hse06": 4.194, "dielectric_dependent_pbe0": 5.825, "dielectric_dependent_pbe0_with_vibrations": 5.745}, "cations": {"Ge": {"anions_around": 4.167, "median_bond_angstrom": 1.765}, "Mg": {"anions_around": 4.582, "median_bond_angstrom": 2.02}}, "largest_force_left_ev_angstrom": 0.009, "structure_from_learned_potential": {"lattice_angstrom": [[11.45, 0.0, 0.0], [0.0, 11.45, 0.0], [0.0, 0.0, 11.45]], "sites_fractional": [["O", 0.8315, 0.6327, 0.866], ["Mg", 0.1692, 0.4274, 0.344], ["Mg", 0.9337, 0.9736, 0.2925], ["O", 0.4004, 0.1541, 0.1248], ["Mg", 0.2405, 0.3175, 0.6023], ["Ge", 0.9298, 0.1012, 0.5046], ["O", 0.5126, 0.2196, 0.6804], ["Ge", 0.4897, 0.7218, 0.8066], ["O", 0.6801, 0.3057, 0.2318], ["Mg", 0.0423, 0.6855, 0.2135], ["Mg", 0.473, 0.2946, 0.5305], ["Mg", 0.6295, 0.2008, 0.3576], ["O", 0.4607, 0.9397, 0.6111], ["O", 0.9904, 0.4698, 0.9842], ["O", 0.4645, 0.9282, 0.0905], ["O", 0.9524, 0.6906, 0.3753], ["Mg", 0.0791, 0.3854, 0.1205], ["Mg", 0.6195, 0.9275, 0.6873], ["O", 0.2318, 0.9667, 0.979], ["Ge", 0.4421, 0.4237, 0.2834], ["O", 0.88, 0.8563, 0.8313], ["O", 0.682, 0.4158, 0.7406], ["O", 0.6692, 0.7723, 0.0842], ["Mg", 0.8396, 0.2894, 0.2792], ["Mg", 0.213, 0.9216, 0.3346], ["O", 0.1236, 0.2097, 0.0219], ["Mg", 0.159, 0.0507, 0.5862], ["Mg", 0.514, 0.6787, 0.3301], ["Mg", 0.3813, 0.0522, 0.9723], ["O", 0.7295, 0.0599, 0.7307], ["O", 0.5564, 0.5091, 0.3309], ["O", 0.3549, 0.7752, 0.7489], ["Mg", 0.4863, 0.2464, 0.8508], ["Mg", 0.4119, 0.5063, 0.0049], ["O", 0.4348, 0.4191, 0.8573], ["Mg", 0.7198, 0.9137, 0.4198], ["O", 0.9011, 0.6729, 0.1003], ["O", 0.8517, 0.2146, 0.5866], ["Mg", 0.7805, 0.3883, 0.5976], ["Mg", 0.3033, 0.1889, 0.3521], ["O", 0.2419, 0.4366, 0.0183], ["O", 0.956, 0.273, 0.1636], ["Mg", 0.6542, 0.0747, 0.885], ["O", 0.0686, 0.51, 0.24], ["O", 0.9871, 0.0409, 0.646], ["O", 0.7939, 0.8982, 0.256], ["Mg", 0.6685, 0.1705, 0.6065], ["Mg", 0.7674, 0.7244, 0.2304], ["Mg", 0.138, 0.8228, 0.006], ["O", 0.439, 0.6963, 0.4845], ["Ge", 0.9104, 0.9581, 0.9422], ["Mg", 0.4564, 0.0337, 0.4766], ["Mg", 0.7387, 0.7839, 0.9272], ["O", 0.8943, 0.9504, 0.4682], ["Mg", 0.0068, 0.4008, 0.8008], ["O", 0.6244, 0.2312, 0.9548], ["O", 0.1383, 0.4221, 0.5086], ["Mg", 0.7031, 0.4685, 0.4061], ["O", 0.1727, 0.7606, 0.3094], ["O", 0.4496, 0.2828, 0.3488], ["O", 0.1656, 0.6812, 0.084], ["O", 0.0006, 0.9161, 0.0584], ["Mg", 0.5018, 0.7617, 0.0708], ["O", 0.9362, 0.4453, 0.6514], ["Mg", 0.6053, 0.6999, 0.5429], ["O", 0.2042, 0.6588, 0.5746], ["Mg", 0.4053, 0.0808, 0.7027], ["Ge", 0.4573, 0.0321, 0.1989], ["O", 0.659, 0.7523, 0.3793], ["Mg", 0.2696, 0.6523, 0.2193], ["Mg", 0.3305, 0.5627, 0.5047], ["O", 0.9671, 0.7267, 0.6208], ["O", 0.1524, 0.3016, 0.754], ["Mg", 0.2723, 0.369, 0.8569], ["O", 0.3693, 0.0163, 0.3249], ["O", 0.74, 0.4708, 0.0184], ["O", 0.3839, 0.4254, 0.5934], ["O", 0.0719, 0.1764, 0.4787], ["O", 0.7646, 0.9859, 0.988], ["O", 0.4483, 0.6632, 0.9406], ["O", 0.6238, 0.0658, 0.4654], ["O", 0.9784, 0.0843, 0.8928], ["O", 0.3182, 0.5051, 0.3289], ["O", 0.6023, 0.8226, 0.8283], ["Mg", 0.8361, 0.7023, 0.5022], ["Mg", 0.8865, 0.1459, 0.7502], ["O", 0.1126, 0.5517, 0.7936], ["Mg", 0.1179, 0.047, 0.082], ["Mg", 0.0531, 0.1879, 0.2891], ["Mg", 0.9526, 0.2283, 0.9976], ["Mg", 0.0948, 0.7586, 0.4739], ["O", 0.889, 0.1391, 0.3508], ["O", 0.4306, 0.667, 0.185], ["Mg", 0.9778, 0.7146, 0.7934], ["Mg", 0.7347, 0.5765, 0.7255], ["O", 0.4765, 0.4025, 0.1324], ["O", 0.2037, 0.9055, 0.5047], ["O", 0.602, 0.0787, 0.2156], ["O", 0.7265, 0.8261, 0.5916], ["O", 0.3273, 0.2126, 0.9119], ["Mg", 0.2787, 0.2682, 0.0755], ["O", 0.7328, 0.5694, 0.5489], ["Mg", 0.5702, 0.2395, 0.1156], ["Mg", 0.6897, 0.9395, 0.1355], ["Mg", 0.5132, 0.4523, 0.7124], ["Mg", 0.8845, 0.8934, 0.6452], ["O", 0.1987, 0.2827, 0.254], ["O", 0.2392, 0.0479, 0.7355], ["Mg", 0.3433, 0.8134, 0.5688], ["O", 0.1016, 0.0265, 0.2537], ["Mg", 0.9906, 0.3341, 0.5281], ["O", 0.6467, 0.3163, 0.4955], ["Mg", 0.2167, 0.6744, 0.7435], ["Mg", 0.1685, 0.1541, 0.8535], ["Mg", 0.7282, 0.3519, 0.8902], ["Ge", 0.8639, 0.5598, 0.0055], ["O", 0.5576, 0.6253, 0.7078], ["O", 0.4916, 0.049, 0.8481], ["O", 0.8741, 0.3922, 0.4138], ["O", 0.3294, 0.1696, 0.5235], ["O", 0.8825, 0.2879, 0.8553], ["Mg", 0.6621, 0.4668, 0.1714], ["O", 0.1284, 0.7835, 0.8417], ["Mg", 0.1368, 0.5645, 0.9674], ["O", 0.7703, 0.5514, 0.2645], ["Mg", 0.2453, 0.904, 0.8163], ["Mg", 0.9232, 0.5285, 0.3271], ["Mg", 0.0648, 0.5523, 0.6125]]}, "structure_after_r2scan": {"lattice_angstrom": [[11.419, 0.278, 0.111], [0.278, 11.505, -0.141], [0.111, -0.141, 11.383]], "sites_fractional": [["O", 0.8305, 0.6301, 0.8669], ["Mg", 0.1695, 0.4293, 0.3424], ["Mg", 0.9352, 0.9721, 0.2862], ["O", 0.4049, 0.1542, 0.1166], ["Mg", 0.2449, 0.3247, 0.6024], ["Ge", 0.9318, 0.099, 0.5043], ["O", 0.5161, 0.2176, 0.6793], ["Ge", 0.4853, 0.7222, 0.8059], ["O", 0.6816, 0.301, 0.2287], ["Mg", 0.0376, 0.6842, 0.2163], ["Mg", 0.4765, 0.2941, 0.5309], ["Mg", 0.6327, 0.198, 0.3548], ["O", 0.4614, 0.9404, 0.6079], ["O", 0.9888, 0.4639, 0.985], ["O", 0.4633, 0.9252, 0.0905], ["O", 0.9483, 0.6858, 0.3788], ["Mg", 0.0786, 0.3798, 0.1215], ["Mg", 0.6115, 0.9302, 0.6987], ["O", 0.2369, 0.9654, 0.9785], ["Ge", 0.443, 0.4212, 0.283], ["O", 0.877, 0.8547, 0.8369], ["O", 0.6824, 0.417, 0.7391], ["O", 0.6683, 0.7683, 0.0865], ["Mg", 0.8392, 0.2868, 0.2813], ["Mg", 0.2123, 0.9215, 0.3338], ["O", 0.1264, 0.2125, 0.0156], ["Mg", 0.1592, 0.0526, 0.5873], ["Mg", 0.5112, 0.6768, 0.3266], ["Mg", 0.3883, 0.0457, 0.9652], ["O", 0.74, 0.0523, 0.7283], ["O", 0.5538, 0.5061, 0.3309], ["O", 0.3506, 0.778, 0.7464], ["Mg", 0.4937, 0.2507, 0.8493], ["Mg", 0.4102, 0.5111, 0.0097], ["O", 0.4379, 0.4218, 0.8589], ["Mg", 0.721, 0.9124, 0.4218], ["O", 0.9001, 0.6696, 0.1014], ["O", 0.8508, 0.2142, 0.5896], ["Mg", 0.781, 0.3846, 0.5945], ["Mg", 0.3032, 0.193, 0.3561], ["O", 0.242, 0.4347, 0.02], ["O", 0.958, 0.2699, 0.1647], ["Mg", 0.6632, 0.0746, 0.8856], ["O", 0.0676, 0.5088, 0.2381], ["O", 0.9911, 0.0404, 0.6467], ["O", 0.7983, 0.8925, 0.2582], ["Mg", 0.6731, 0.1673, 0.6052], ["Mg", 0.765, 0.721, 0.233], ["Mg", 0.1447, 0.8228, 0.0097], ["O", 0.4366, 0.6961, 0.4829], ["Ge", 0.9079, 0.9554, 0.9493], ["Mg", 0.4587, 0.0353, 0.4754], ["Mg", 0.7371, 0.7841, 0.9285], ["O", 0.8964, 0.9508, 0.4695], ["Mg", 0.0053, 0.4055, 0.8004], ["O", 0.6308, 0.2325, 0.9511], ["O", 0.1371, 0.4185, 0.5069], ["Mg", 0.7011, 0.4695, 0.4074], ["O", 0.1658, 0.7631, 0.31], ["O", 0.4491, 0.2825, 0.348], ["O", 0.1649, 0.6793, 0.0846], ["O", 0.0011, 0.9175, 0.0641], ["Mg", 0.5013, 0.758, 0.0709], ["O", 0.9335, 0.4488, 0.6519], ["Mg", 0.6028, 0.7071, 0.54], ["O", 0.2, 0.6556, 0.5749], ["Mg", 0.4055, 0.0857, 0.7042], ["Ge", 0.4561, 0.0344, 0.1962], ["O", 0.6468, 0.76, 0.3733], ["Mg", 0.2676, 0.6509, 0.2197], ["Mg", 0.3344, 0.5658, 0.5047], ["O", 0.9666, 0.7272, 0.6249], ["O", 0.1577, 0.3095, 0.7543], ["Mg", 0.2784, 0.3723, 0.8565], ["O", 0.3682, 0.0211, 0.324], ["O", 0.7379, 0.4732, 0.0172], ["O", 0.3844, 0.429, 0.5955], ["O", 0.0721, 0.1719, 0.4772], ["O", 0.7595, 0.9823, 0.9955], ["O", 0.442, 0.6654, 0.9389], ["O", 0.624, 0.0685, 0.4642], ["O", 0.9679, 0.0821, 0.9021], ["O", 0.3159, 0.5058, 0.3292], ["O", 0.6002, 0.8143, 0.8295], ["Mg", 0.8391, 0.7015, 0.5129], ["Mg", 0.8901, 0.1456, 0.7524], ["O", 0.1059, 0.5598, 0.7968], ["Mg", 0.1157, 0.0511, 0.0765], ["Mg", 0.0544, 0.1865, 0.2914], ["Mg", 0.9525, 0.2342, 0.9957], ["Mg", 0.0921, 0.7614, 0.4775], ["O", 0.8889, 0.137, 0.3509], ["O", 0.4296, 0.6591, 0.1798], ["Mg", 0.9784, 0.7135, 0.7971], ["Mg", 0.7345, 0.575, 0.7243], ["O", 0.4775, 0.3993, 0.1308], ["O", 0.2054, 0.9061, 0.5045], ["O", 0.5999, 0.077, 0.2148], ["O", 0.7241, 0.8288, 0.5904], ["O", 0.3354, 0.2117, 0.9031], ["Mg", 0.2815, 0.2671, 0.0712], ["O", 0.732, 0.5735, 0.5468], ["Mg", 0.5736, 0.2361, 0.1138], ["Mg", 0.6892, 0.9324, 0.1418], ["Mg", 0.5139, 0.4561, 0.7118], ["Mg", 0.8751, 0.9026, 0.6528], ["O", 0.1978, 0.2804, 0.2531], ["O", 0.2407, 0.0497, 0.735], ["Mg", 0.3454, 0.8198, 0.5691], ["O", 0.1038, 0.0258, 0.249], ["Mg", 0.9938, 0.3333, 0.5286], ["O", 0.6476, 0.3175, 0.4932], ["Mg", 0.2143, 0.6758, 0.7439], ["Mg", 0.1773, 0.1651, 0.8499], ["Mg", 0.7288, 0.3544, 0.8875], ["Ge", 0.86, 0.5588, 0.0062], ["O", 0.5533, 0.6248, 0.7026], ["O", 0.5056, 0.0419, 0.8403], ["O", 0.8759, 0.3901, 0.4147], ["O", 0.3333, 0.175, 0.526], ["O", 0.8868, 0.291, 0.8512], ["Mg", 0.6611, 0.463, 0.1713], ["O", 0.124, 0.7898, 0.8434], ["Mg", 0.1298, 0.5606, 0.973], ["O", 0.7677, 0.5473, 0.2635], ["Mg", 0.2348, 0.9074, 0.8138], ["Mg", 0.9205, 0.5257, 0.3276], ["Mg", 0.0616, 0.5541, 0.6116]]}, "run_times": ["r²SCAN and HSE06 on the channel's crystal in our DFT code (8 atoms): 8 s on 16 vCPUs (Intel Xeon).", "melt, quench and vibrations of the glass with PET-MAD, 6 runs (128 atoms): 1,660 to 3,538 s each on 4 vCPUs (AMD EPYC, Intel Xeon).", "r²SCAN relaxation of the glass in our DFT code, 6 runs (128 atoms): 88 to 801 s each on 16 vCPUs (AMD EPYC, Intel Xeon).", "levels of the glass in our DFT code, once with HSE06 and twice with dielectric-dependent PBE0, 6 runs (128 atoms): 299 to 597 s each on 16 vCPUs (AMD EPYC, Intel Xeon).", "melt and quench of the insulator on the channel with PET-MAD, 10 runs (300 atoms): 1,069 to 2,062 s each on 16 vCPUs (AMD EPYC).", "r²SCAN relaxation of the stack in our DFT code, 10 runs (396 atoms): 227 to 1,207 s each on 16 vCPUs (AMD EPYC, Intel Xeon)."]}